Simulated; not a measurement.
{"formula": "BiSe2", "space_group": "C2/m", "property": "effective masses", "method": {"name": "r²SCAN+rVV10 without spin–orbit coupling or phonons, as the bare bands' conductivity masses, averaged over each edge's carriers at 300 K", "program": "The DFT code and BoltzTraP2 26.3.1", "known_error": "In our tests against HSE06 with spin–orbit coupling, r²SCAN's mean masses were 8% off for the electrons of 12 semiconductors and 13% off for the holes of nine, which were mostly too light."}, "notes": ["The layers lie in the ab plane.", "A carrier's mass is the harmonic mean over directions.", "The distance to the next band is the least at one k-point, among the states within 0.1 eV of the edge.", "Spin–orbit coupling on its heavy atoms can change the masses markedly.", "Coordinates of k are in the reciprocal axes of the conventional cell.", "The remaining notes are on the crystal's structure and ground state.", "The ground state's two gaps alone don't show whether spin–orbit coupling has inverted the bands.", "Without spin–orbit coupling, the gap in r²SCAN+rVV10 of a compound of Pb, Bi or Po can be far wider than the real one, as it is in PbTe and Bi₂Te₃."], "caution": "The crystal's structure or ground state is in some doubt; see the notes after the results.", "values": {"electron_mass_mₑ": 0.25, "electron_masses_by_direction_mₑ": {"at 4° from c": 0.11, "along b": 0.59, "at 4° from the normal to the bc plane": 0.79}, "electron_mass_within_layers_mₑ": 0.59, "electron_density_of_states_mass_mₑ": 0.73, "effective_density_of_conduction_states_at_300_K_per_cm3": 1.5e+19, "conduction_bottom_at": "near k = (0, 0.41, 0.5)", "distance_to_the_next_conduction_band_eV": 1.36, "hole_mass_mₑ": 0.67, "hole_masses_by_direction_mₑ": {"at 9° from [10−1]": 0.41, "along b": 0.61, "at 27° from the normal to the ab plane": 2.3}, "hole_mass_within_layers_mₑ": 0.55, "hole_density_of_states_mass_mₑ": 2.0, "effective_density_of_valence_states_at_300_K_per_cm3": 6.9e+19, "valence_top_at": "near k = (0.39, 0.28, 0.23)", "distance_to_the_next_valence_band_eV": 0.13}, "structure": {"cell": {"a": 14.733, "b": 4.197, "c": 5.698, "beta": 108.32}, "sites": [["Bi", "4i", 0.1441, 0, 0.2386], ["Se", "4i", 0.2165, 0, 0.7373], ["Se", "4i", 0.4946, 0, 0.7031]], "relaxed_in": "r²SCAN+rVV10", "starting_structure": "a calculated one from the Alexandria database"}, "ground_state": {"method": "r²SCAN+rVV10", "program": "dft", "energy_above_hull_meV_per_atom": 40, "magnetic_order": "none"}, "notes_on_the_results": {"notes": ["The remaining notes are on the crystal's structure and ground state.", "The crystal's relaxation began in space group P-1 with 6 atoms in the primitive cell, and ended within 0.03 Å of the higher symmetry of space group C2/m.", "Another structure of this formula, one from the Materials Project in space group C2/m too but with its atoms arranged differently, lies 25 meV per atom below the crystal."]}, "run_times": {"this_property": ["r²SCAN+rVV10 single point with band energies, 5 runs (6 atoms, 144 k-points): from 8 s (bands at 287 k-points) to 11 s (bands at 320 k-points) on 16 vCPUs (AMD EPYC), summing to 50 s.", "r²SCAN+rVV10 single point with band energies (6 atoms, 144 k-points, bands at 2 k-points): 16 s on 4 vCPUs (AMD EPYC).", "BoltzTraP2, band interpolation and Boltzmann transport (6 atoms, 3 bands, 662 irreducible k-points): 8 s on 4 vCPUs (AMD EPYC).", "Together these used 15 vCPU-minutes."]}}